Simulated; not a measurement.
{"formula": "Cs2CdThO4", "space_group": "P2/m", "property": "band gap", "method": {"name": "HSE06, without phonons or spin–orbit coupling, but for the values that name the coupling", "program": "dft", "known_error": "In our tests on 31 oxides and halides of Zn, Cd, Ga, In, Ge, Sn or Sb, HSE06's gap was nearly always narrower than the measured one, by 0.55 eV on average."}, "notes": ["The change that spin–orbit coupling makes to the gap is from HSE06 made self-consistent with it.", "Coordinates of k are in the reciprocal axes of the conventional cell."], "values": {"band_gap_eV": 3.61, "gap_type": "indirect", "valence_top_at": "zone-boundary point k = (0.5, 0, 0)", "conduction_bottom_at": "Γ", "least_direct_gap_eV": 3.97, "least_direct_gap_at": "Γ", "band_gap_with_spin_orbit_eV": 3.52, "least_direct_gap_with_spin_orbit_eV": 3.95}, "structure": {"cell": {"a": 6.214, "b": 3.66, "c": 7.248, "beta": 108.41}, "sites": [["Cs", "1a", 0, 0, 0], ["Cs", "1e", 0.5, 0.5, 0], ["Cd", "1f", 0, 0.5, 0.5], ["Th", "1g", 0.5, 0, 0.5], ["O", "2m", 0.2327, 0, 0.6639], ["O", "2n", 0.2994, 0.5, 0.3207]], "relaxed_in": "r²SCAN", "starting_structure": "a calculated one from the Alexandria database"}, "ground_state": {"method": "r²SCAN", "program": "dft", "energy_above_hull_meV_per_atom": 70, "band_gap_eV": 2.81, "band_gap_with_spin_orbit_eV": 2.69, "magnetic_order": "none"}, "run_times": {"this_property": ["HSE06 single point with band energies, 2 runs (8 atoms): 10 s (45 k-points, bands at 1 k-point) and 21 s (72 k-points, bands at 6 k-points) on 16 vCPUs (Intel Xeon).", "HSE06+SOC single point with band energies (8 atoms, 45 k-points, bands at 1 k-point): 78 s on 16 vCPUs (Intel Xeon).", "Together these used 29 vCPU-minutes."]}}